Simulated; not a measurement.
{"formula": "Ta4Cu3", "space_group": "P6/mmm", "property": "Bader charges", "method": {"name": "r²SCAN, with Bader's analysis of the density", "program": "our DFT code", "known_error": "In our tests on over 100 crystals, our DFT code's and VASP's mean charges of an element differed by 0.01 e in the median, and by about 0.3 e at most, in perchlorates, where our DFT code's match a calculation with all the electrons."}, "notes": ["A Bader charge is not an oxidation state: in a salt it's usually smaller, and in an alloy it also counts how the atoms share the space.", "Our own script averages the atoms' charges, and gives any maximum of the density on a bond between two like atoms of a non-metal or metalloid to those atoms.", "Electrons between the atoms, as in an electride, count as an atom's unless the density has a maximum there.", "The values leave out spin–orbit coupling."], "values": {"mean_charges_e": {"Ta": 0.47, "Cu": -0.63}, "mean_basin_volumes_Å3": {"Ta": 16.4, "Cu": 13.5}}, "structure": {"cell": {"a": 4.926, "c": 5.043}, "sites": [["Ta", "2c", "1/3", "2/3", 0], ["Ta", "2e", 0, 0, 0.2425], ["Cu", "3g", 0.5, 0, 0.5]], "relaxed_in": "r²SCAN", "starting_structure": "a calculated one from the Alexandria database"}, "ground_state": {"method": "r²SCAN", "program": "our DFT code", "energy_above_hull_meV_per_atom": 25, "magnetic_order": "none"}, "run_times": {"this_property": ["Our DFT code, r²SCAN single point with Bader charges (7 atoms, 10×10×10 k-mesh): 19 s on 4 vCPUs (AMD EPYC)."]}}